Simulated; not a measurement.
{"formula": "Sc3TaN4", "space_group": "Cmmm", "property": "orbital make-up of the electronic states", "method": {"name": "r²SCAN, with Löwdin's projections of the states", "program": "our DFT code", "known_error": "In our tests on 61 crystals, our DFT code and VASP agreed within 0.05 eV on a centre and 1 point on a share nine times in ten, but another choice of orbitals often changes a share by 10 to 60% of itself, and typically moves a centre by 0.1 eV, or by 0.3 for an early metal's d and 0.7 for a metal's p."}, "notes": ["Our DFT code projects the states on free atoms' orbitals, made orthogonal by Löwdin's method, and our own script averages over energy, so counts and shares are approximate.", "A shell's centre is the mean energy of the middle 80% of its filled states, over all its element's atoms, and its marks are the means around their 10% and 90% points. Its count includes its share of the bonds, so a formally empty shell has one too.", "What a shell has below the lowest energy that is counted, as in the 2s bands of N, O and F, is left out, so its count can be short.", "Energies are from the Fermi level, and states are counted down to −12 eV. A shell may have gaps between its marks, so its centre is a mean and needn't be a level. Weight in a distant band can pull a mark far out, and the centre too.", "Densities of states are of both spins, and are converged to about 5%, except beside narrow peaks and in dips. Those at the Fermi level are averaged over about 0.1 eV, so beside a steep edge they take in its tail.", "The rest of the states lies in shells that aren't named, such as most elements' outer s, or in no orbital, as between the atoms. Most metals' empty p shells aren't projected on, so their neighbours' counts and shares take in part of that weight.", "The d shell of Sc is wide enough to take in part of the neighbours' states, so its weight in the filled states and at the Fermi level can be too high.", "These states are calculated without spin–orbit coupling, which would split Ta 5d."], "values": {"filled_shells": {"Sc 3d": {"electrons_per_atom": 1.5, "centre_eV": -4.25, "lower_mark_eV": -6.4, "upper_mark_eV": -0.8}, "Ta 5d": {"electrons_per_atom": 3.0, "centre_eV": -4.76, "lower_mark_eV": -6.8, "upper_mark_eV": -0.6}, "N 2p": {"electrons_per_atom": 4.2, "centre_eV": -4.9, "lower_mark_eV": -6.6, "upper_mark_eV": -3.4}}, "states_at_the_fermi_level_per_eV_per_atom": 0.21, "mean_states_per_eV_per_atom_in_ranges_from_the_fermi_level": {"−1.5 to 0 eV": 0.15, "−0.3 to 0 eV": 0.21, "0 to 0.3 eV": 0.23, "0 to 1.5 eV": 0.33}, "shares_at_the_fermi_level_percent": {"Sc 3d": 45, "Ta 5d": 34, "N 2p": 19, "the rest": 3}, "states_at_the_fermi_level_per_eV_per_atom_of_its_element": {"Sc 3d": 0.25, "Ta 5d": 0.57, "N 2p": 0.079}}, "structure": {"cell": {"a": 6.318, "b": 8.891, "c": 3.138}, "sites": [["Sc", "2a", 0, 0, 0], ["Sc", "4f", 0.25, 0.25, 0.5], ["Ta", "2b", 0.5, 0, 0], ["N", "4h", 0.2576, 0, 0.5], ["N", "4i", 0, 0.2563, 0]], "relaxed_in": "r²SCAN", "starting_structure": "a calculated one from the Alexandria database"}, "ground_state": {"method": "r²SCAN", "program": "our DFT code", "energy_above_hull_meV_per_atom": 35, "magnetic_order": "none"}, "notes_on_the_results": {"notes": ["Within 1.5 eV of the Fermi level the density of states, per eV and atom and averaged over about 0.1 eV, is highest (0.41) at +1.15 eV. Within 1.5 eV of the Fermi level it is lowest (0.073) at the lower end of that range."]}, "run_times": {"this_property": ["Our DFT code, r²SCAN single point with density of states (8 atoms, 539 k-points, 3,549-point k-mesh for the density of states): 13 s on 16 vCPUs (AMD EPYC)."]}}